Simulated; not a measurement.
{"formula": "DyHoCF2", "space_group": "P3m1", "property": "effective masses", "method": {"name": "r²SCAN without spin–orbit coupling or phonons, as the bare bands' conductivity masses, averaged over each edge's carriers at 300 K", "program": "Our DFT code and BoltzTraP2 26.3.1", "known_error": "We have no test with 4f electrons in the core, and in our tests against HSE06 with spin–orbit coupling, r²SCAN's mean masses were 8% off for the electrons of 12 semiconductors and 13% off for the holes of nine, which were mostly too light."}, "notes": ["A carrier's mass is the harmonic mean over directions.", "The distance to the next band is the least at one k-point, among the states within 0.1 eV of the edge.", "Real 4f levels, which are left out, can lie within the gap, and then take the place of a band edge.", "The remaining notes are on the crystal's structure and ground state.", "Dy and Ho are calculated as trivalent, with their 4f electrons held in the core, so those moments and levels are left out. Their PAW files are pslibrary's, regenerated with an added f projector that was set by agreement with VASP.", "The gap in r²SCAN is typically 20 to 30% too narrow, by our tests."], "values": {"electron_mass_mₑ": 0.54, "electron_masses_by_direction_mₑ": {"in the ab plane": 0.46, "along c": 0.85}, "electron_density_of_states_mass_mₑ": 1.4, "effective_density_of_conduction_states_at_300_K_per_cm3": 3.9e+19, "conduction_bottom_at": "M", "distance_to_the_next_conduction_band_eV": 3.05, "hole_mass_mₑ": 2.3, "hole_masses_by_direction_mₑ": {"in the ab plane": 1.6, "along c": 15}, "hole_density_of_states_mass_mₑ": 8.0, "effective_density_of_valence_states_at_300_K_per_cm3": 5.7e+20, "valence_top_at": "A", "distance_to_the_next_valence_band_eV": 0.0}, "structure": {"cell": {"a": 3.645, "c": 6.269}, "sites": [["Dy", "1a", 0, 0, 0], ["Ho", "1b", "1/3", "2/3", 0.4295], ["C", "1c", "2/3", "1/3", 0.2151], ["F", "1a", 0, 0, 0.5995], ["F", "1b", "1/3", "2/3", 0.8241]], "relaxed_in": "r²SCAN", "starting_structure": "a calculated one from the Open Quantum Materials Database"}, "ground_state": {"method": "r²SCAN", "program": "our DFT code", "energy_above_hull_meV_per_atom": 0, "magnetic_order_without_4f_moments": "none"}, "notes_on_the_results": {"notes": ["Two bands meet at the valence top, to within 5 meV."]}, "run_times": {"this_property": ["Our DFT code, r²SCAN single point with band energies, 6 runs (5 atoms, 196 k-points): from 8 s (bands at 1 k-point) to 18 s (bands at 320 k-points) on 4 vCPUs (Intel Xeon), summing to 79 s.", "BoltzTraP2, band interpolation and Boltzmann transport (5 atoms, 3 bands, 591 irreducible k-points): 12 s on 4 vCPUs (AMD EPYC).", "Together these used 6.1 vCPU-minutes."]}}